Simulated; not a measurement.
{"formula": "SrPdCuAl", "space_group": "R3m", "property": "surface energy and work function", "of": {"face": "(1 0 -1 1)", "terminations": ["Al, with Pd at 1.14 Å beneath it as cut", "Cu, with Sr at 0.69 Å beneath it as cut"]}, "method": {"name": "r²SCAN on a slab", "program": "dft", "known_error": "In our r²SCAN tests, work functions were 0.2 eV too low on average and up to 0.7 (37 faces of 16 crystals), and five elements' mean surface energies within 21% of measurement; compounds' are untested."}, "notes": ["The surface stress is rough: in our test on one face of a metal, it went from 0.8 to 1.9 N/m with the mesh and the thickness.", "The cut breaks 12.6 Sr–Al (3.62 to 3.72 Å), 8.4 Cu–Al (2.54 Å), 4.2 Pd–Al (2.53 Å), 4.2 Pd–Cu (2.63 Å), 4.2 Sr–Cu (3.41 Å) and 4.2 Sr–Pd (3.38 Å) bonds per nm², for the two new faces together.", "The slab's two sides differ, so its energy and stress are their means, and any pair of numbers is in the order of the terminations.", "The slab is bare and stoichiometric. A learned potential (PET-OMat) chose its cut and starting positions, from which r²SCAN relaxed it, with its middle held. A reconstruction may have been missed, and no other thickness was tried."], "values": {"mean_surface_energy_J_per_m2": 1.14, "work_function_eV": [4.13, 3.37], "mean_tensile_surface_stress_averaged_over_directions_N_per_m": 0.5, "outer_atoms_move_out_from_slab_middle_A": [{"Al": -0.16}, {"Cu": -0.16}]}, "structure": {"cell": {"a": 4.34, "c": 16.083}, "sites": [["Sr", "3a", 0, 0, 0], ["Pd", "3a", 0, 0, 0.1923], ["Cu", "3a", 0, 0, 0.8103], ["Al", "3a", 0, 0, 0.5045]], "relaxed_in": "r²SCAN", "starting_structure": "a calculated one from the Alexandria database", "slab": {"atoms": 16, "thickness_A": 14.6, "surface_cell": {"a": 4.34, "b": 5.92, "gamma": 111.5}}}, "ground_state": {"method": "r²SCAN", "program": "dft", "energy_above_hull_meV_per_atom": 9, "magnetic_order": "none"}, "notes_on_the_results": {"notes": ["Another cut of this face gives 1.17 J/m², as the mean of its two sides."]}, "run_times": {"this_property": ["The learned potential PET-OMat, first guess at the structure, which DFT may not use (4 atoms): 9 s on 4 vCPUs (AMD EPYC).", "The learned potential PET-OMat, screening and relaxations of candidate slabs, 3 runs (at most 112 atoms): from 24 s (1 face) to 2.7 min (14 faces) on 16 vCPUs, summing to 3.6 min.", "r²SCAN relaxation in a fixed cell, 5 runs (cell with vacuum, 4 steps): from 11 s (12 atoms, 81 k-points) to 61 s (48 atoms, 25 k-points) on 16 vCPUs, summing to 3.4 min.", "r²SCAN single point, 4 runs: from 21 s (4 atoms, 13×13×13 k-mesh) to 2.0 min (4 atoms, 3,042 k-points) on 4 vCPUs (Intel Xeon), summing to 5.0 min.", "r²SCAN single point, 6 runs: from 39 s (24 atoms, 104 k-points, cell with vacuum) to 3.3 min (48 atoms, 56 k-points, cell with vacuum) on 16 vCPUs, summing to 7.8 min.", "Together these used 4.3 vCPU-hours.", "These runs were for 5 cuts of its faces together."]}}